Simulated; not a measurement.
{"formula": "Ti2PtCu", "space_group": "P4/mmm", "property": "optical response and colour of a metal", "method": {"name": "r²SCAN", "program": "dft", "known_error": "In our tests on 21 metals, its reflectance near 633 nm missed the measured one by 4 percentage points in the median, but by 19 to 28 in copper, TiN and AuAl₂, and in an earlier test by 38 in VN."}, "notes": ["The spectrum is that of independent particles, without local fields or spin–orbit coupling. The free electrons' damping isn't calculated, but taken as 0.1 eV. The transitions between bands are smeared by 0.1 eV, and their lifetimes, which would smooth peaks and dips, are left out.", "A reflectance is a flat surface's at normal incidence, and the colour is that of its mirror reflection in daylight. They and ε are means over polarisations. The film is free-standing and has that mean ε, and the sunlight is AM1.5G. The sphere is far smaller than the wavelength, and a value for a range is a mean over photon energy.", "r²SCAN puts the filled d bands of Cu too high, so any transitions from them begin too low, in a true metal by some tenths of an eV. These are the figures of the magnetic order that is given, and can change much with that order. The plasma energy and colour can be far off if the moments are false.", "The lowest plasmon is taken as the first energy at which ε₁ rises through zero with an ε₂ under 2, or under 5 if that zero is sharp. The strongest peak of energy loss can lie far higher. Over 8 eV ε₁ often grazes zero, so the plasmon can be many eV wide, and another zero could have counted. Its energy hasn't been tested against measurement.", "The remaining notes are on the crystal's structure and ground state.", "r²SCAN can give a metal moments that are too large, or that the real one lacks, and can choose the wrong order."], "values": {"unscreened_plasma_energy_of_free_electrons_eV": 5.12, "least_unscreened_plasma_energy_over_polarisations_eV": 5.04, "polarisation_of_plasmon_and_onset": "none, as they are those of the mean ε", "lowest_plasmon_eV": 12.87, "interband_onset_eV": null, "reflectance_percent": {"450 nm": 48, "550 nm": 51, "633 nm": 57, "650 nm": 59}, "permittivity_at_633_nm": {"ε1": -5.6, "ε2": 15}, "interband_ε2": {"0.5 eV": 78, "0.75 eV": 42, "1 eV": 36, "1.25 eV": 28, "1.5 eV": 23, "2 eV": 15, "3 eV": 13, "5 eV": 10}, "plasmonic_quality_−ε1/ε2_at_633_nm": 0.37, "colour_CIELAB": {"L*": 77, "a*": 3, "b*": 5, "C*": 5}, "sunlight_absorbed_by_an_opaque_piece_percent": 37, "daylight_through_a_10_nm_film_percent": 30, "width_of_hyperbolic_range_eV": 0.0, "absorption_of_a_small_sphere_in_water_um2_per_um3": {"400 to 700 nm": 18, "700 to 1350 nm": 5.0}, "mean_interband_ε2_from_800_to_2500_nm": 37}, "structure": {"cell": {"a": 3.933, "c": 3.826}, "sites": [["Ti", "2e", 0, 0.5, 0.5], ["Pt", "1a", 0, 0, 0], ["Cu", "1c", 0.5, 0.5, 0]], "relaxed_in": "r²SCAN", "starting_structure": "a calculated one from the Alexandria database"}, "ground_state": {"method": "r²SCAN", "program": "dft", "energy_above_hull_meV_per_atom": 61, "magnetic_order": "antiferromagnetic"}, "notes_on_the_results": {"notes": ["The free electrons' plasma energy is 5.12 eV (5.0 across c and 5.3 along c). The mean ε₁ first rises through zero at 3.46 eV, but with an ε₂ of 11 that is too damped to count as a plasmon. The lowest zero that is sharp, or has little loss, is the plasmon at 12.87 eV.", "The mean ε₂ of the transitions between bands is already over 1 at 0.3 eV, the lowest energy that is looked at, so no onset is given. A clear window, in which it stays under 1 just above the plasmon, is looked for only where the plasmon lies under 5 eV.", "At 633 nm, depending on the polarisation, it reflects 60% across c and 53% along c, a contrast of 6 points by the unrounded values.", "The absorption of a small sphere of it in water has no strong, clear peak between 0.5 and 5 eV, but rises to 55 μm² per μm³ by 5 eV. The sphere's plasmon needs ε₁ near −3.5 and a small ε₂.", "From 2.46 eV to 4.88 eV, ε₁ is negative for one polarisation and positive for another, and that is the widest of several such stretches. But to count as hyperbolic it has to be larger in size than ε₂ in both, and no such range is 0.05 eV wide. Within that stretch it comes nearest at 4.54 eV, where ε is −4.6 + 11i across c and 5.2 + 12i along c."]}, "run_times": {"this_property": ["r²SCAN single point with independent-particle optics (8 atoms, 1,728 k-points, 131 bands, k·p interpolation between the k-points, spin-polarised): 93 s on 16 vCPUs (AMD EPYC)."]}}